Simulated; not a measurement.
{"formula": "LiBaSb", "space_group": "P6_3/mmc", "property": "relaxed structure and formation energy", "method": {"name": "r²SCAN+rVV10", "program": "dft", "known_error": "On compounds with a large volume per atom in our tests, it missed measured formation enthalpies by 0.06 eV per atom and volumes by 1.7% on average. Its competing phases and elements may have used one too. Put on one zero, their energies agreed within 0.13 meV per atom in nine of ten, but about one magnetic run in fifty ended in another state."}, "notes": ["A learned potential took the relaxation's first steps, and DFT finished it. No distortion of lower symmetry was looked for, except any that an order of spins or orbitals brings, so the crystal may be unstable against one.", "The values with spin–orbit coupling rest on a further run, with no atom moved. All the others leave it out.", "The hull is built from a list of measured and predicted phases of these elements, in the same method. Most of those were relaxed by a learned potential and then loosely by DFT, which in a few left the potential's cell as it was.", "The formation energy is relative to bcc Li, bcc Ba and rhombohedral Sb.", "Without spin–orbit coupling, a narrow gap in r²SCAN+rVV10 of a compound of Sb, Te, Hg or Tl can be too wide as well as too narrow.", "With spin–orbit coupling a gap in r²SCAN+rVV10 is usually too narrow, so it needn't be nearer the real one than the gap without."], "structure": {"cell": {"a": 4.905, "c": 9.107}, "sites": [["Li", "2c", "1/3", "2/3", 0.25], ["Ba", "2a", 0, 0, 0], ["Sb", "2d", "1/3", "2/3", 0.75]], "relaxed_in": "r²SCAN+rVV10", "before_relaxation": {"source": "a measured one from the Crystallography Open Database", "space_group": "P6_3/mmc", "cell": {"a": 4.898, "c": 9.014}, "sites": [["Li", "2c", "1/3", "2/3", 0.25], ["Ba", "2a", 0, 0, 0], ["Sb", "2d", "1/3", "2/3", 0.75]]}}, "values": {"formation_energy_eV_per_atom": -1.148, "energy_above_hull_meV_per_atom": 0, "cohesive_energy_eV_per_atom": 3.36, "band_gap_eV": 1.04, "gap_is_direct": false, "least_direct_gap_eV": 1.22, "density_g_per_cm3": 4.66, "volume_Å3_per_atom": 31.62, "magnetic_order": "none", "formation_energy_with_spin_orbit_eV_per_atom": -1.149, "band_gap_with_spin_orbit_eV": 0.85, "least_direct_gap_with_spin_orbit_eV": 1.03, "dimensions_of_bonding": 3, "is_polar": false, "nearest_neighbours_Å": {"Li–Sb": 2.83, "Li–Ba": 3.63}, "neighbours": {"Li": "3 Sb at 2.83 Å and 6 Ba at 3.63 Å", "Ba": "6 Li at 3.63 Å and 6 Sb at 3.63 Å", "Sb": "3 Li at 2.83 Å and 6 Ba at 3.63 Å"}, "lowest_mixture_of_other_formulas": [{"formula": "Li4BaSb2", "space_group": "R-3m", "share_of_atoms": 0.583, "formation_energy_eV_per_atom": -0.921, "structure_is_from": "OQMD"}, {"formula": "Ba3Sb2", "space_group": "Pnma", "share_of_atoms": 0.417, "formation_energy_eV_per_atom": -1.299, "structure_is_from": "our own calculations"}], "energy_above_that_mixture_meV_per_atom": -69}, "measured": ["Measured at an unlisted temperature: a = 4.898 Å and c = 9.014 Å (Monconduit and Belin, Acta Crystallographica E, 2001; COD 2200086). The relaxed volume is 1.3% larger.", "Measured: volume 31.22 Å³/atom (293 K, diffraction)."], "notes_on_the_results": {"notes": ["Another structure of this formula, one built by analogy with a form of LiSrSb, in space group Pnma, lies 6 meV per atom above the crystal.", "The relaxed crystal is itself among the listed phases, one from the Materials Project, and the Materials Project or the COD lists a sample in its space group.", "No moments survive from a start with parallel spins.", "The band gap is indirect, from Γ to M. The least direct gap lies at Γ."]}, "run_times": {"relaxation_and_ground_state": ["r²SCAN+rVV10 single point, 3 runs (6 atoms): from 7 s (75 k-points, spin-polarised) to 9 s (256 k-points) on 4 vCPUs (AMD EPYC), summing to 24 s.", "r²SCAN+rVV10 relaxation (6 atoms, 75 k-points, 4 steps): 7 s on 4 vCPUs (AMD EPYC).", "r²SCAN+rVV10 single point with band energies, 2 runs (6 atoms, 75 k-points): 6 s (bands at 18 k-points) and 10 s (bands at 56 k-points) on 4 vCPUs.", "r²SCAN+rVV10+SOC single point with band energies (6 atoms, 48 k-points, bands at 9 k-points): 13 s on 4 vCPUs (AMD EPYC).", "r²SCAN+rVV10+SOC single point with band energies (6 atoms, 48 k-points, with a search for the band edges over many further k-points): 6 s on 16 vCPUs (AMD EPYC).", "Together these used 5.6 vCPU-minutes."]}}